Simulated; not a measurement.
{"title": "Selective deposition: H₂ [hydrogen] on what MoCl₅ [molybdenum pentachloride] leaves on β-Si₃N₄(0001) with 6.0 OH and 6.0 NH per nm²", "notation": "A star marks what is bound to the surface. Where an atom is called the face's, it may be the fragment's.", "series": [{"series": "Selective deposition: H₂ [hydrogen] on what MoCl₅ [molybdenum pentachloride] leaves on each surface", "what_changes": "the surface"}, {"series": "Selective deposition: H₂ [hydrogen] on what each precursor leaves on β-Si₃N₄(0001) with 6.0 OH and 6.0 NH per nm²", "what_changes": "the precursor"}, {"series": "Selective deposition: each co-reactant on what MoCl₅ [molybdenum pentachloride] leaves on β-Si₃N₄(0001) with 6.0 OH and 6.0 NH per nm²", "what_changes": "the co-reactant"}], "method": {"slab": "The slab was cut from the bulk crystal, with five atomic planes. Its lowest layers are held at the bulk's places, and their cut bonds are capped with H. Its top was annealed with the learned potential PET-MAD-S 1.6, and r²SCAN+rVV10 then chose among several forms. It carries the product of the fastest first reaction that was found, O–H* + MoCl₅ → O–MoCl₄* + HCl. For this record DFT relaxed all but the 60 held atoms of the slab's 154 (MoSi₄₅N₆₀H₃₅O₉Cl₄), in a periodic cell of 13.16 by 13.16 Å at 120° (1.50 nm²) that is 27.5 Å high.", "dft": "Plane-wave PAW DFT, with a cutoff of 540 eV (around which the plane waves fade out), the Γ point alone, Gaussian smearing of 0.01 eV and a dipole correction. Each gas is one molecule in a box, at the same cutoff. Structures were converged on r²SCAN+rVV10's own forces, to 0.03 eV/Å unless a doubt says otherwise, by our optimiser, in which a learned potential only chooses the next point. Each energy is then a single point with a search for lower electronic states, magnetic ones included. The values in HSE06-D3(BJ), optB88-vdW and rev-vdW-DF2 are such single points on r²SCAN+rVV10's structures, and not those methods' own minima or saddles. ωB97M-V was run only where r²SCAN+rVV10 gives the slab a gap of over 1.2 eV in all the states concerned.", "search_for_poses": "The bound state is the lowest unreacted one that the searches for reactions met, so only places near the reacting sites were tried.", "search_for_reactions": "The sorts of reaction were chosen by rule, from the molecule's groups and the face's sites. Each was searched with the potential PET-MAD (PET-MAD-S 1.6, learned from r²SCAN without spin), with D3(BJ) added, from many docked starts at a few sites of each kind, by climbing from half-made bonds and by driving them. A second search with a learned potential proposed further paths. DFT followed the likeliest paths of the likeliest sorts, going by their tops and by how firmly their products are held. A product is its own path's, and a lower one may lie at another site. A saddle has a negative curvature in DFT, and was followed down on both sides. No barrier was searched for between the gas, the bound state and a path's own start. A lower path, or another reaction altogether, may exist.", "states": "All of these are r²SCAN+rVV10's, unless a key names another method. An atom's number is its place in the cell, and a bonded neighbour is any atom within about 1.3 times the sum of the covalent radii, which at a saddle can be a mere contact. Energies count from the surface before the step, with any arriving gas far away. An imaginary wavenumber is from DFT's curvature along a direction that the optimiser's model gave, so its size is a lower limit. Atoms' moments are Hirshfeld's. A slab's gap and edges are those of the whole thin slab at its k-points, surface states and underside included, so they aren't the material's own. Where a molecule has no bound empty level, its LUMO is a state of its box. The dipole is the whole cell's, and is positive where its positive end is on top. Lists of vibrations hold the other atoms still, and so can give a smaller imaginary one. Positions are those of the molecule and the atoms that hold it, with the vacuum along +z."}, "known_errors": ["This method's transition states missed our check against measurements: r²SCAN+rVV10 put 18 of 19, mostly of small molecules on silicon and metals, lower against the gas than experiments do, and was off by 0.38 eV on average (76% of their mean size, or 3.7 decades in a rate at 250 °C), and rev-vdW-DF2 by 0.30 eV (59%). A second check judged r²SCAN+rVV10's mean errors by pass marks that we fixed beforehand. Its measurements are mostly of small molecules, and its desorptions mostly of weakly bound ones, near 200 K. The 55 free-energy barriers to desorption from metals were 22% off, mostly too high, which passes, but is no better than guessing one value for all (rev-vdW-DF2 was 30% off, mostly too low, and misses). Without Au and Ag r²SCAN+rVV10's error is 32%, which would miss. The 31 on bare oxides and graphite were 18% off, which passes (rev-vdW-DF2 was 29% off, and misses). The 20 prefactors of desorption were 1.5 decades off, mostly too high, which only just passes, but is no better than guessing one value for all. The 16 free-energy barriers to a first reaction on metals were 26% off, mostly too low, which misses (rev-vdW-DF2 was 26% off, mostly too low, and misses). The 14 free-energy barriers to a layer's decomposition on metals were 51% off, mostly too high, which misses, and is no better than guessing one value for all (rev-vdW-DF2 was 50% off, and misses). The worst was four times too high, in a perfect layer that left its fragments no free site, and 3 more layers gave no value. The 10 chances that a precursor reacts at a collision were 4.2 decades off, too high in 8, which misses, and is no better than guessing one value for all (rev-vdW-DF2 was 4.0 decades off, too high in 8, and misses). About half of those references are our estimates from the dose that saturates a face, whereas the calculation is for its best site. The 12 chances that H₂ or CH₄ reacts at a collision with a metal were 1.6 decades off, too high in 12, which passes (rev-vdW-DF2 was 1.0 decades off, too high in 10, and passes). The 43 full layers' densities were 27% off, which misses. On metals the outcome was right for 42 of 43 molecules that react on heating, and 18 of 27 that leave whole, which misses. Another 5 of its slowest cases hadn't ended. No rate was checked for a precursor of Mo, Ru or Hf, on a native oxide, or for any precursor on a layer.", "In r²SCAN+rVV10, 39 bound states moved by 0.02 eV on average (1% of the binding), and by 0.2 eV at most. The tops of 34 fastest reactions moved by 0.11 eV (11% of the barrier): four were lower by 0.1 to 0.5 eV, and three were higher, the worst by 0.8 and 1.2 eV. Once a slower reaction's top fell by 0.5 eV, which made it the fastest. Both searches share their potentials and their rules for sites, so they can miss the same path.", "Outside the rates, energies are electronic ones, extrapolated to no smearing, with no zero-point, thermal or entropy terms and no spin–orbit coupling. They hold for this slab and coverage, and the slab's size wasn't varied for this case.", "The face is one ideal slab, without steps, defects or impurities other than any that its description names, and it carries one such molecule in each cell.", "These are calculated steps on ideal slabs, and no forecast of whether or where a film grows, even where the methods agree. A rule that we built on such steps called 22 of 50 published cases of selective deposition rightly (44%), where always saying “no selectivity” gets 25.", "The hydroxylated Si₃N₄ slab isn't in its lowest form. The values here count from the slab as it was prepared, unless they say otherwise."], "doubts": ["The fragment is taken as given. By r²SCAN+rVV10 at 250 °C and 10 Pa it forms at 10^1.8 s⁻¹ for each site. That first reaction has doubts of its own."], "binding": {"value": {"quantity": "adsorption energy, which is negative where it binds. With its sign turned it's the barrier to desorption, if none lies in the way of adsorption", "eV": {"r²SCAN+rVV10": -0.03, "HSE06-D3(BJ)": -0.05, "optB88-vdW": -0.04, "rev-vdW-DF2": -0.03}, "agreement": "The slab's 4 methods with dispersion agree on the sign, and span 0.02 eV."}, "held_by": "no bond or hydrogen bond, going by distances", "shortest_distances_Å": {"its H to the face's Cl": 3.34}, "states": {"the surface alone": {"bonded_neighbours_Å": {"Cl152": "Mo150 2.25", "Cl154": "Mo150 2.24"}, "bader_charges_e": {"Cl152": -0.42, "Cl154": -0.41}, "moments_muB": {"cell": 1.0, "Mo150": 0.8}, "gap_eV": {"r²SCAN+rVV10": 0.42, "HSE06-D3(BJ)": 1.31}, "band_edges_from_the_vacuum_eV": {"r²SCAN+rVV10": {"highest_filled": -6.22, "lowest_empty": -5.81}, "HSE06-D3(BJ)": {"highest_filled": -6.81, "lowest_empty": -5.5}}, "dipole_e_Å": -0.89}, "the free molecule": {"bonded_neighbours_Å": {"H155": "H156 0.74", "H156": "H155 0.74"}, "bader_charges_e": {"H155": 0.0, "H156": 0.0}, "homo_lumo_gap_eV": {"r²SCAN+rVV10": 10.91, "HSE06-D3(BJ)": 11.49}}, "the bound molecule": {"bonded_neighbours_Å": {"Cl152": "Mo150 2.25", "Cl154": "Mo150 2.25", "H155": "H156 0.74", "H156": "H155 0.74"}, "bader_charges_e": {"Cl152": -0.43, "Cl154": -0.41, "H155": 0.0, "H156": 0.0, "sum over the atoms from the gas": 0.0}, "moments_muB": {"cell": 1.0, "Mo150": 0.8}, "gap_eV": {"r²SCAN+rVV10": 0.45, "HSE06-D3(BJ)": 1.34}, "dipole_e_Å": -0.89}}, "vibrations": {"method": "r²SCAN+rVV10, harmonic, with imaginary wavenumbers written as negative", "moving_atoms": "H2", "zero_point_energy_less_the_reactants_eV": 0.03, "wavenumbers_per_cm": [4414, 179, 128, 90, 54, -68]}, "positions_Å": "Mo150 2.07 8.84 16.10; Cl152 1.17 10.45 17.40; Cl154 3.06 6.95 16.78; H155 3.52 8.50 19.70; H156 3.16 9.14 19.80"}, "reactions": [{"sort": "transfer of its hydrogen to the fragment's Cl", "equation": "MoCl₄* + H₂ → MoHCl₃* + HCl", "reacting_bonds": {"where_the_path's_search_began": "at the grafted Mo, with the molecule's hydrogen going straight to the Cl", "bonds_to_form": ["H156–Cl152", "Mo150–H155"], "bonds_to_break": ["H155–H156"], "bonds_free_to_break_or_stay": ["Mo150–Cl152"]}, "outcome": "One saddle was found on the path.", "values": [{"quantity": "barrier, from the bound molecule to the highest saddle", "eV": {"r²SCAN+rVV10": 0.97, "HSE06-D3(BJ)": 0.96, "optB88-vdW": 1.09, "rev-vdW-DF2": 1.03}, "agreement": "The slab's 4 methods with dispersion span 0.13 eV, or 13% of r²SCAN+rVV10's value."}, {"quantity": "energy of the highest saddle, from the reactants apart", "eV": {"r²SCAN+rVV10": 0.95, "HSE06-D3(BJ)": 0.91, "optB88-vdW": 1.05, "rev-vdW-DF2": 1.0}, "agreement": "The slab's 4 methods with dispersion agree on the sign, and span 0.14 eV, or 15% of r²SCAN+rVV10's value."}, {"quantity": "reaction energy with all the products on the surface, from the reactants apart", "eV": {"r²SCAN+rVV10": 0.62, "HSE06-D3(BJ)": 0.42, "optB88-vdW": 0.68, "rev-vdW-DF2": 0.67}, "agreement": "The slab's 4 methods with dispersion agree on the sign, and span 0.26 eV, or 42% of r²SCAN+rVV10's value."}, {"quantity": "reaction energy with the by-product in the gas, from the reactants apart", "eV": {"r²SCAN+rVV10": 0.99, "HSE06-D3(BJ)": 0.79, "optB88-vdW": 1.06, "rev-vdW-DF2": 0.99}, "agreement": "The slab's 4 methods with dispersion agree on the sign, and span 0.27 eV, or 27% of r²SCAN+rVV10's value."}, {"quantity": "desorption energy of the by-product, which includes the surface's relaxation afterwards, with no barrier searched for", "eV": {"r²SCAN+rVV10": 0.37, "HSE06-D3(BJ)": 0.37, "optB88-vdW": 0.39, "rev-vdW-DF2": 0.32}, "agreement": "The slab's 4 methods with dispersion agree on the sign, and span 0.07 eV, or 19% of r²SCAN+rVV10's value."}], "notes": ["Where two minima follow each other on the path, the saddle between them wasn't located. They can differ in conformation or in bonding."], "states": [{"state": "the path's start", "is": "a minimum", "energy_eV": -0.03, "lengths_Å": {"H156–Cl152": 3.38, "Mo150–H155": 3.9, "H155–H156": 0.74, "Mo150–Cl152": 2.25}, "bonded_neighbours_Å": {"Mo150": "O134 1.77, Cl154 2.25, Cl152 2.25, Cl151 2.35, Cl153 2.35", "Cl152": "Mo150 2.25", "H155": "H156 0.74", "H156": "H155 0.74"}, "bader_charges_e": {"Mo150": 2.22, "Cl152": -0.43, "H155": 0.0, "H156": 0.0, "sum over the atoms from the gas": 0.0}, "moments_muB": {"cell": 1.0, "Mo150": 0.8}, "gap_eV": {"r²SCAN+rVV10": 0.45, "HSE06-D3(BJ)": 1.34}, "dipole_e_Å": -0.89}, {"state": "intermediate 1", "is": "a minimum", "energy_eV": 0.02, "lengths_Å": {"H156–Cl152": 2.79, "Mo150–H155": 2.51, "H155–H156": 0.75, "Mo150–Cl152": 2.31}}, {"state": "the saddle", "is": "a saddle", "energy_eV": 0.95, "lengths_Å": {"H156–Cl152": 1.44, "Mo150–H155": 1.78, "H155–H156": 1.08, "Mo150–Cl152": 2.78}, "angles_deg": {"H155–H156–Cl152": 157, "Mo150–Cl152–H156": 49, "H156–H155–Mo150": 93, "Cl152–Mo150–H155": 61}, "imaginary_wavenumber_per_cm": 103, "bonded_neighbours_Å": {"Mo150": "H155 1.78, H156 2.13, O134 1.81, Cl154 2.26, Cl151 2.27, Cl153 2.32, Cl152 2.78", "Cl152": "H156 1.44, Mo150 2.78", "H155": "Mo150 1.78", "H156": "Cl152 1.44, Mo150 2.13"}, "bader_charges_e": {"Mo150": 2.13, "Cl152": -0.41, "H155": -0.26, "H156": 0.32}, "moments_muB": {"cell": 1.0, "Mo150": 0.8}, "gap_eV": {"r²SCAN+rVV10": 1.09, "HSE06-D3(BJ)": 2.04}, "dipole_e_Å": -0.9}, {"state": "the path's end", "is": "a minimum", "energy_eV": 0.62, "lengths_Å": {"H156–Cl152": 1.31, "Mo150–H155": 1.67, "H155–H156": 4.95, "Mo150–Cl152": 6.11}, "bonded_neighbours_Å": {"Mo150": "H155 1.67, O134 1.79, Cl154 2.25, Cl151 2.29, Cl153 2.33", "Cl152": "H156 1.31", "H155": "Mo150 1.67", "H156": "Cl152 1.31"}, "bader_charges_e": {"Mo150": 2.07, "Cl152": -0.41, "H155": -0.21, "H156": 0.39}, "moments_muB": {"cell": 1.0, "Mo150": 0.79}, "gap_eV": {"r²SCAN+rVV10": 1.14, "HSE06-D3(BJ)": 2.13}, "dipole_e_Å": -1.08}, {"state": "the surface after the step", "is": "a minimum", "lengths_Å": {"Mo150–H155": 1.67}, "bonded_neighbours_Å": {"Mo150": "H155 1.67, O134 1.78, Cl154 2.25, Cl151 2.30, Cl153 2.33", "H155": "Mo150 1.67"}, "bader_charges_e": {"Mo150": 2.07, "H155": -0.22}, "moments_muB": {"cell": 1.0, "Mo150": 0.79}, "gap_eV": {"r²SCAN+rVV10": 1.14, "HSE06-D3(BJ)": 2.13}, "band_edges_from_the_vacuum_eV": {"r²SCAN+rVV10": {"highest_filled": -6.36, "lowest_empty": -5.23}, "HSE06-D3(BJ)": {"highest_filled": -6.97, "lowest_empty": -4.84}}, "dipole_e_Å": -1.01}, {"state": "the leaving gas", "is": "a molecule of HCl", "lengths_Å": {"H156–Cl152": 1.28}, "bonded_neighbours_Å": {"Cl152": "H156 1.28", "H156": "Cl152 1.28"}, "bader_charges_e": {"Cl152": -0.29, "H156": 0.29}, "homo_lumo_gap_eV": {"r²SCAN+rVV10": 7.77, "HSE06-D3(BJ)": 8.29}}], "vibrations_at_its_top": {"method": "r²SCAN+rVV10, harmonic, with imaginary wavenumbers written as negative", "moving_atoms": "H2Cl2Mo", "zero_point_energy_less_the_reactants_eV": 0.11, "wavenumbers_per_cm": [1793, 1380, 1214, 849, 720, 602, 396, 321, 271, 135, 124, 102, 89, 71, -94]}, "positions_Å": {"the saddle": "O134 2.02 9.02 14.36; Mo150 2.37 8.75 16.12; Cl151 1.35 6.81 16.68; Cl152 -0.02 10.17 16.33; Cl153 3.50 10.67 16.80; Cl154 4.36 7.69 15.99; H155 1.71 9.09 17.73; H156 0.84 9.59 17.34", "the surface after the step": "O134 2.01 9.00 14.32; Mo150 2.12 8.78 16.09; Cl151 0.02 7.98 16.55; Cl153 4.05 10.03 16.50; Cl154 3.11 6.91 16.83; H155 1.54 9.97 17.11"}}], "rates": {"about": "Rates are by transition-state theory, from each named method's energies on r²SCAN+rVV10's structures, with a value for each temperature. The spread is the range of the methods' logarithms. rev-vdW-DF2 and optB88-vdW are close kin, so their agreement shows little. Gases are ideal, with their translation, rigid rotation, symmetry number and spin. Calculated vibrations are r²SCAN+rVV10's harmonic ones, of the whole molecule and of the surface's light atoms that it engages. A small imaginary one counts as real, and any under 50 cm⁻¹ is raised to that. Every site is taken to cover 0.2 nm², to match the calculated one, to ignore its neighbours and to trap each molecule that strikes it while it's empty. Desorption follows from that by detailed balance. “At once” marks a constant over kT/h, about 10¹³ s⁻¹, where this theory fails and no spread is given. A reaction's rate is how fast an unreacted site is converted for good, if that were its only reaction. A product can fall back until its by-product leaves, or until a further step uses it up, which is assumed to take a second. Only the time that a site spends unreacted is counted, so a rate can exceed that step's. The rate includes the wait for a molecule, so it can't exceed the collisions, and methods that all reach that limit may still differ on the barrier. Tunnelling, other conformers and a weakly bound molecule's free gliding are left out, so the spread isn't the whole error. These are single steps on an ideal face, and not rates of growth.", "celsius": [150, 250, 350, 450], "gas_pressure_Pa": 10, "log10_collisions_with_a_site_per_second": [5.3, 5.2, 5.2, 5.1], "the_whole_molecule": {"vibrations": "calculated", "entropy_of_adsorption_J_per_mol_K_at_250_C_and_1_bar": -49, "desorption": {"log10_prefactor_per_second_at_250_C": 11.6, "log10_rate_constant_per_second": {"r²SCAN+rVV10": [12.3, 12.2, 12.1, 12.0], "rev-vdW-DF2": [12.3, 12.2, 12.0, 12.0], "optB88-vdW": [12.2, 12.1, 12.0, 11.9], "HSE06-D3(BJ)": [12.0, 12.0, 11.9, 11.8], "spread": [0.3, 0.2, 0.2, 0.2]}}, "log10_share_of_sites_taken_if_it_did_not_react": {"r²SCAN+rVV10": [-7.0, -7.0, -6.9, -6.8], "rev-vdW-DF2": [-7.0, -6.9, -6.9, -6.8], "optB88-vdW": [-6.9, -6.9, -6.8, -6.8], "HSE06-D3(BJ)": [-6.8, -6.8, -6.7, -6.7], "spread": [0.2, 0.2, 0.2, 0.1]}}, "reactions": [{"equation": "MoCl₄* + H₂ → MoHCl₃* + HCl", "vibrations": "calculated", "over_its_transition_state_from_the_bound_molecule": {"log10_prefactor_per_second_at_250_C": 8.5, "arrhenius_activation_energy_eV_at_250_C": {"r²SCAN+rVV10": 0.93, "rev-vdW-DF2": 0.99, "optB88-vdW": 1.04, "HSE06-D3(BJ)": 0.91}, "log10_rate_constant_per_second": {"r²SCAN+rVV10": [-2.5, -0.4, 1.0, 2.1], "rev-vdW-DF2": [-3.2, -1.0, 0.5, 1.6], "optB88-vdW": [-3.9, -1.5, 0.1, 1.2], "HSE06-D3(BJ)": [-2.3, -0.2, 1.2, 2.2], "spread": [1.6, 1.3, 1.1, 1.0]}}, "log10_reverse_rate_constant_per_second": {"r²SCAN+rVV10": [8.4, 9.0, 9.4, 9.8], "rev-vdW-DF2": [8.3, 8.9, 9.4, 9.7], "optB88-vdW": [7.8, 8.6, 9.1, 9.4], "HSE06-D3(BJ)": [6.4, 7.4, 8.1, 8.6], "spread": [2.0, 1.6, 1.3, 1.2]}, "desorption_of_its_by_product": {"log10_prefactor_per_second_at_250_C": 15.0, "arrhenius_activation_energy_eV_at_250_C": {"r²SCAN+rVV10": 0.29, "rev-vdW-DF2": 0.24, "optB88-vdW": 0.3, "HSE06-D3(BJ)": 0.29}, "log10_rate_constant_per_second": {"r²SCAN+rVV10": [11.5, 12.2, 12.6, 12.9], "rev-vdW-DF2": [12.1, 12.7, 13.0, "at once"], "optB88-vdW": [11.3, 12.0, 12.5, 12.8], "HSE06-D3(BJ)": [11.5, 12.2, 12.6, 12.9], "spread": [0.8, 0.7, 0.5, null]}}, "log10_chance_that_a_colliding_molecule_reacts_before_it_leaves": {"r²SCAN+rVV10": [-14.8, -12.6, -11.0, -9.9], "rev-vdW-DF2": [-15.5, -13.1, -11.5, -10.3], "optB88-vdW": [-16.1, -13.6, -11.9, -10.6], "HSE06-D3(BJ)": [-14.4, -12.2, -10.7, -9.6], "spread": [1.7, 1.4, 1.2, 1.0]}, "log10_rate_per_site_per_second": {"r²SCAN+rVV10": [-9.6, -7.4, -5.9, -4.8], "rev-vdW-DF2": [-10.3, -7.9, -6.3, -5.2], "optB88-vdW": [-10.8, -8.4, -6.7, -5.5], "HSE06-D3(BJ)": [-9.1, -7.0, -5.6, -4.5], "spread": [1.7, 1.4, 1.1, 1.0]}}]}, "notes_on_the_results": {"doubts": ["The crystal's own narrow channels run straight through the slab, to its held back. Its lowest empty level lies at its back."]}, "run_times": ["r²SCAN+rVV10 relaxation, with the learned potential PET-MAD choosing the steps, 5 runs (154 to 156 atoms): 126 to 946 s each on 16 vCPUs (AMD EPYC, Intel Xeon).", "r²SCAN+rVV10 single point, with a search for lower electronic states, 9 runs (154 to 156 atoms): 103 to 386 s each on 16 vCPUs (AMD EPYC, Intel Xeon).", "r²SCAN+rVV10 relaxation of a molecule in the DFT code, with the learned potential PET-MAD choosing the steps, 2 runs (2 atoms): 13 to 18 s each on 8 vCPUs (AMD EPYC).", "r²SCAN+rVV10 single point of a molecule in the DFT code, with a search for lower electronic states, 2 runs (2 atoms): 18 to 73 s each on 8 vCPUs (AMD EPYC, Intel Xeon).", "search for the step's paths with the learned potential PET-MAD and D3(BJ) (156 atoms): 3,813 s on 16 vCPUs (Intel Xeon).", "first guesses at the step's saddles with the learned potential PET-MAD and D3(BJ) (156 atoms): 439 s on 16 vCPUs (Intel Xeon).", "searches for saddles and their ends with a learned potential, and not DFT, 3 runs (156 atoms): 15 to 78 s each on one shared H100.", "turning groups about their bonds, with no energies: 2 s on 4 vCPUs (AMD EPYC).", "checks of the proposed structures with the learned potential PET-MAD and D3(BJ) (156 atoms): 280 s on 8 vCPUs (AMD EPYC).", "r²SCAN+rVV10 search for saddles and their ends in the DFT code, with the learned potential PET-MAD choosing the steps (156 atoms): 5,789 s on 32 vCPUs (AMD EPYC).", "anneals by molecular dynamics, and relaxations with a learned potential, and not DFT (154 atoms): 35 s on one shared H100.", "rev-vdW-DF2 single point of a molecule in the DFT code, with a search for lower electronic states, 2 runs (2 atoms): 10 to 37 s each on 8 vCPUs (AMD EPYC, Intel Xeon).", "optB88-vdW single point of a molecule in the DFT code, with a search for lower electronic states, 2 runs (2 atoms): 10 to 36 s each on 8 vCPUs (AMD EPYC, Intel Xeon).", "HSE06-D3(BJ) single point of a molecule in the DFT code, with a search for lower electronic states, 2 runs (2 atoms): 9 to 30 s each on 8 vCPUs (AMD EPYC, Intel Xeon).", "rev-vdW-DF2 single point, with a search for lower electronic states (154 atoms): 224 s on 16 vCPUs (AMD EPYC).", "optB88-vdW single point, with a search for lower electronic states (154 atoms): 245 s on 16 vCPUs (Intel Xeon).", "HSE06-D3(BJ) single point, with a search for lower electronic states (154 atoms): 375 s on 16 vCPUs (AMD EPYC).", "rev-vdW-DF2 single points on 4 structures in the DFT code, with a search for lower electronic states (156 atoms): 1,130 s on 16 vCPUs (Intel Xeon).", "optB88-vdW single points on 4 structures in the DFT code, with a search for lower electronic states (156 atoms): 298 s on 16 vCPUs (AMD EPYC).", "HSE06-D3(BJ) single points on 4 structures in the DFT code, with a search for lower electronic states (156 atoms): 1,739 s on 16 vCPUs (Intel Xeon).", "r²SCAN+rVV10 force constants by finite differences in the DFT code, 7 runs (154 to 156 atoms): 419 to 2,094 s each on 16 vCPUs (AMD EPYC, Intel Xeon).", "r²SCAN+rVV10 force constants by finite differences in the DFT code, 2 runs (2 atoms): 25 to 371 s each on 8 vCPUs (AMD EPYC, Intel Xeon)."]}